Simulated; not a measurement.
{"formula": "Zr3WMn8", "space_group": "P1", "property": "electric field gradients and quadrupole couplings", "method": {"name": "r²SCAN", "program": "dft", "known_error": "In our tests on 74 crystals, none a known magnet or with a U, 83 quadrupole couplings lay typically 10% from the measured ones, but small ones can be far off, and in four salts with nearly degenerate d orbitals Fe's Mössbauer splittings were mostly 1.6 to 3 times too large."}, "notes": ["The gradients are for atoms at rest. Vzz is the tensor's principal value of largest size. A coupling is the size of eQVzz/h, for the isotope's tabulated quadrupole moment Q (Stone, IAEA, INDC(NDS)-0833, 2021). A site's number counts its element's sites in the structure's order.", "Spin–orbit coupling is left out, which can move the gradients at and beside W. In our tests it moved some heavy elements' by next to nothing, and Bi's in Bi₂Se₃ by over half.", "We haven't compared a gradient at W with measurement, so the known error doesn't cover it.", "The gradients are those of the magnetic state, whose order, uneven filling of the orbitals or slight distortion can give a site a gradient or an asymmetry that the structure's symmetry forbids. Where it makes a site's atoms differ, the largest is given. An NQR line leaves out the hyperfine field of that order, which would split it.", "The remaining notes are on the crystal's structure and ground state.", "r²SCAN can give a metal moments that are too large, or that the real one lacks, and can choose the wrong order.", "r²SCAN's large moments on Mn made several metals' volumes over 5% too large in our tests."], "caution": "Some of these results are doubtful; see the notes after them.", "structure": {"cell": {"a": 5.113, "b": 5.118, "c": 8.282, "alpha": 89.81, "beta": 89.96, "gamma": 60.42}, "sites": [["Zr", "1a", 0, 0, 0], ["Zr", "1a", 0.0021, 0.9975, 0.6227], ["Zr", "1a", 0.6669, 0.6649, 0.1427], ["W", "1a", 0.6601, 0.6636, 0.5024], ["Mn", "1a", 0.0093, 0.5131, 0.8106], ["Mn", "1a", 0.1859, 0.6599, 0.3195], ["Mn", "1a", 0.1883, 0.1537, 0.3212], ["Mn", "1a", 0.3311, 0.3362, 0.5642], ["Mn", "1a", 0.3337, 0.3351, 0.0621], ["Mn", "1a", 0.5156, 0.0087, 0.81], ["Mn", "1a", 0.5275, 0.5249, 0.8074], ["Mn", "1a", 0.703, 0.1468, 0.3189]], "relaxed_in": "r²SCAN", "starting_structure": "a calculated one, made by putting other elements into a structure from the Materials Project or the Crystallography Open Database and relaxing it with the learned potential PET-OMat"}, "values": {"sites": {"Zr1": {"Vzz_1e21_V_per_m2": 1.65, "asymmetry": 0.98, "isotope": "91Zr", "quadrupole_coupling_size_MHz": 7.01, "highest_NQR_line_MHz": 1.86}, "Zr2": {"Vzz_1e21_V_per_m2": 3.05, "asymmetry": 0.37, "isotope": "91Zr", "quadrupole_coupling_size_MHz": 13.0, "highest_NQR_line_MHz": 3.79}, "Zr3": {"Vzz_1e21_V_per_m2": 3.05, "asymmetry": 0.98, "isotope": "91Zr", "quadrupole_coupling_size_MHz": 13.0, "highest_NQR_line_MHz": 3.45}, "W": {"Vzz_1e21_V_per_m2": 5.96, "asymmetry": 0.94}, "Mn1": {"Vzz_1e21_V_per_m2": -0.44, "asymmetry": 0.76, "Vzz_axis": "at 62° to its shortest bond (to Mn)", "isotope": "55Mn", "quadrupole_coupling_size_MHz": 3.47, "highest_NQR_line_MHz": 0.956}, "Mn2": {"Vzz_1e21_V_per_m2": 0.83, "asymmetry": 0.76, "Vzz_axis": "at 69° to its shortest bond (to Mn)", "isotope": "55Mn", "quadrupole_coupling_size_MHz": 6.63, "highest_NQR_line_MHz": 1.82}, "Mn3": {"Vzz_1e21_V_per_m2": 0.73, "asymmetry": 0.7, "Vzz_axis": "at 76° to its shortest bond (to Mn)", "isotope": "55Mn", "quadrupole_coupling_size_MHz": 5.8, "highest_NQR_line_MHz": 1.61}, "Mn4": {"Vzz_1e21_V_per_m2": -1.06, "asymmetry": 0.76, "Vzz_axis": "at 29° to its shortest bond (to Mn)", "isotope": "55Mn", "quadrupole_coupling_size_MHz": 8.49, "highest_NQR_line_MHz": 2.34}, "Mn5": {"Vzz_1e21_V_per_m2": -0.75, "asymmetry": 0.89, "Vzz_axis": "towards a neighbouring Mn", "isotope": "55Mn", "quadrupole_coupling_size_MHz": 6.02, "highest_NQR_line_MHz": 1.62}, "Mn6": {"Vzz_1e21_V_per_m2": -0.56, "asymmetry": 0.92, "Vzz_axis": "at 49° to its shortest bond (to Mn)", "isotope": "55Mn", "quadrupole_coupling_size_MHz": 4.44, "highest_NQR_line_MHz": 1.19}, "Mn7": {"Vzz_1e21_V_per_m2": -1.83, "asymmetry": 0.99, "isotope": "55Mn", "quadrupole_coupling_size_MHz": 14.6, "highest_NQR_line_MHz": 3.87}, "Mn8": {"Vzz_1e21_V_per_m2": -1.0, "asymmetry": 0.45, "Vzz_axis": "at 30° to its shortest bond (to Mn)", "isotope": "55Mn", "quadrupole_coupling_size_MHz": 7.99, "highest_NQR_line_MHz": 2.31}}}, "ground_state": {"method": "r²SCAN", "program": "dft", "energy_above_hull_meV_per_atom": 79, "magnetic_order": "ferrimagnetic", "kind_of_order_is_decided_in_this_method": false}, "notes_on_the_results": {"notes": ["By Löwdin's projections, Mn4's d orbitals hold 5.66 electrons, and dxy + dx²−y² − (dxz + dyz)/2 − dz² is −0.04, with z along the axis of Vzz; Mn7's d orbitals hold 5.65 electrons, and dxy + dx²−y² − (dxz + dyz)/2 − dz² is −0.04, with z along the axis of Vzz; Mn8's d orbitals hold 5.63 electrons, and dxy + dx²−y² − (dxz + dyz)/2 − dz² is −0.01, with z along the axis of Vzz. These counts move charge from anions to cations, so they compare only between sites with like neighbours, and to about 0.03 electron. A positive imbalance makes Vzz more positive, but uneven p orbitals, which aren't counted, often outweigh it.", "At Zr1, Zr2, Zr3 and W, a coarser mesh of k-points may change the gradient by up to a quarter, or by 0.04 × 10²¹ V/m² where it is small.", "Where the asymmetry is near 1, Vzz's sign and axis say little.", "The remaining notes are on the crystal's structure and ground state.", "The crystal's relaxation began in space group P3m1 with 12 atoms in the primitive cell, and didn't keep that symmetry.", "The magnetic order is undecided, since the runs disagree on how the lowest states rank.", "A non-collinear magnetic order, of which none was calculated, is likely to be lower.", "Against the structure on which the magnetic orders were first compared, the lowest one's relaxation strains the crystal by up to 1.4% and shifts atoms by up to 0.18 Å."]}, "run_times": {"this_property": ["r²SCAN single point with electric field gradients, 2 runs (12 atoms, spin-polarised): 3.0 min (480 k-points) and 7.1 min (1,144 k-points) on 16 vCPUs (AMD EPYC).", "r²SCAN single point (12 atoms, 480 k-points, spin-polarised): 4.2 min on 16 vCPUs (AMD EPYC).", "Together these used 3.8 vCPU-hours."]}}